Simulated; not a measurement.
{"formula": "Sr2PtGe3", "space_group": "Pmm2", "property": "relaxed structure and formation energy", "method": {"name": "r²SCAN", "program": "dft", "known_error": "On alloys and other crystals with few anions or none in our tests, it missed measured formation enthalpies by 0.05 eV per atom and volumes by 1.5% on average. Its competing phases and elements may have used any of our builds. Put on one zero, their energies agreed within 0.13 meV per atom in nine of ten, but about one magnetic run in fifty ended in another state."}, "notes": ["A learned potential took the relaxation's first steps, and DFT finished it. No distortion of lower symmetry was looked for, except any that an order of spins or orbitals brings, so the crystal may be unstable against one.", "The values with spin–orbit coupling rest on a further run, with no atom moved. All the others leave it out.", "The hull is built from a list of measured and predicted phases of these elements, in the same method. Most of those were relaxed by a learned potential and then loosely by DFT, which in a few left the potential's cell as it was.", "In our tests the cohesive energies of 22 transition metals missed by 0.4 eV per atom on average, and a compound carries its elements' errors in proportion.", "The states at the Fermi level are averaged over about 0.1 eV.", "A label such as Sr1 counts that element's sites, in the structure's order.", "The formation energy is relative to fcc Sr (ferromagnetic in r²SCAN, unlike the real metal; the moments lower that metal by about 8 meV per Sr atom), fcc Pt and diamond Ge."], "values": {"formation_energy_eV_per_atom": -0.797, "energy_above_hull_meV_per_atom": 30, "cohesive_energy_eV_per_atom": 4.28, "band_gap_eV": 0.0, "states_at_fermi_level_per_eV_per_atom": 0.34, "unenhanced_sommerfeld_coefficient_mJ_per_K2_per_mol_of_atoms": 0.8, "density_g_per_cm3": 6.58, "volume_Å3_per_atom": 24.75, "magnetic_order": "none", "formation_energy_with_spin_orbit_eV_per_atom": -0.787, "band_gap_with_spin_orbit_eV": 0.0, "states_at_fermi_level_with_spin_orbit_per_eV_per_atom": 0.35, "dimensions_of_bonding": 3, "is_polar": true, "nearest_neighbours_Å": {"Pt–Ge": 2.42, "Ge–Ge": 2.5, "Sr–Ge": 3.34, "Sr–Pt": 3.36}, "neighbours": {"Sr1": "2 Pt at 3.36 Å and 10 Ge (4 at 3.39, 4 at 3.40 and 2 at 3.51 Å)", "Sr2": "8 Ge (2 at 3.34, 4 at 3.38 and 2 at 3.49 Å) and 4 Pt at 3.39 Å", "Pt": "3 Ge (2 at 2.42 and 1 at 2.44 Å) and 6 Sr (2 at 3.36 and 4 at 3.39 Å)", "Ge1": "1 Pt at 2.44 Å, 2 Ge at 2.54 Å and 6 Sr (4 at 3.38 and 2 at 3.51 Å)", "Ge2": "2 Pt at 2.42 Å, 1 Ge at 2.50 Å and 6 Sr (2 at 3.34 and 4 at 3.40 Å)", "Ge3": "3 Ge (1 at 2.50 and 2 at 2.54 Å) and 6 Sr (4 at 3.39 and 2 at 3.49 Å)"}, "lowest_mixture_of_other_formulas": [{"formula": "Sr3Pt2Ge4", "space_group": "C2/m", "share_of_atoms": 0.75, "formation_energy_eV_per_atom": -0.866, "structure_is_from": "Alexandria"}, {"formula": "SrGe2", "space_group": "P-3m1", "share_of_atoms": 0.25, "formation_energy_eV_per_atom": -0.572, "structure_is_from": "the Materials Project"}], "energy_above_that_mixture_meV_per_atom": -4}, "structure": {"cell": {"a": 4.249, "b": 4.664, "c": 7.493}, "sites": [["Sr", "1a", 0, 0, 0], ["Sr", "1c", 0.5, 0, 0.4887], ["Pt", "1b", 0, 0.5, 0.3237], ["Ge", "1b", 0, 0.5, 0.6496], ["Ge", "1d", 0.5, 0.5, 0.1691], ["Ge", "1d", 0.5, 0.5, 0.8358]], "relaxed_in": "r²SCAN", "before_relaxation": {"source": "a calculated one, made by putting other elements into a structure from the Materials Project or the Crystallography Open Database and relaxing it with the learned potential PET-OMat", "space_group": "Pmm2", "cell": {"a": 4.355, "b": 4.669, "c": 7.473}, "sites": [["Sr", "1a", 0, 0, 0], ["Sr", "1c", 0.5, 0, 0.4922], ["Pt", "1b", 0, 0.5, 0.3203], ["Ge", "1b", 0, 0.5, 0.6511], ["Ge", "1d", 0.5, 0.5, 0.1706], ["Ge", "1d", 0.5, 0.5, 0.8335]]}}, "notes_on_the_results": {"notes": ["The crystal lies 30 meV per atom above another structure of this formula, one from Alexandria in space group Fmmm. That structure has a formation energy of −0.827 eV per atom and 24.5 Å³ per atom, and is listed with 12 atoms in its primitive cell. On its own mesh of k-points, that structure's gap is zero in r²SCAN.", "No moments survive from a start with parallel spins."]}, "run_times": {"relaxation_and_ground_state": ["The learned potential PET-MAD, first guess at the structure, which DFT may not use (6 atoms): 13 s on 4 vCPUs (AMD EPYC).", "r²SCAN single point, 3 runs (6 atoms): from 9 s (224 k-points, light settings) to 15 s (224 k-points, spin-polarised, light settings) on 4 vCPUs (Intel Xeon 6975P-C), summing to 34 s.", "r²SCAN single point (6 atoms, 630 k-points): 17 s on 16 vCPUs (Intel Xeon).", "r²SCAN relaxation (6 atoms, 240 k-points, 5 steps): 29 s on 4 vCPUs (AMD EPYC).", "r²SCAN single point with band energies (6 atoms, 300 k-points, bands at 254 k-points): 12 s on 16 vCPUs (AMD EPYC).", "r²SCAN single point with density of states (6 atoms, 128 k-points, 1,024-point k-mesh for the density of states): 16 s on 4 vCPUs (Intel Xeon 6975P-C).", "r²SCAN+SOC single point with density of states (6 atoms, 128 k-points, 1,024-point k-mesh for the density of states): 88 s on 4 vCPUs (Intel Xeon 6975P-C).", "Together these used 20 vCPU-minutes."]}}